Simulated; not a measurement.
{"formula": "Ti2AlC", "space_group": "P6_3/mmc", "property": "the elastic constants, and the bulk, shear and Young's moduli", "method": {"name": "small strains, starting from the crystal as relaxed in rev-vdW-DF2", "program": "VASP 6.6.1", "run_in": "rev-vdW-DF2", "as_run": ["VASP strained the relaxed crystal, in rev-vdW-DF2."], "in_general": "The cell is strained slightly along each independent direction, its atoms are relaxed, and the elastic constants are read from the stresses, in the ground state's own method and magnetic order. The moduli are Hill's means for a dense polycrystal at 0 K. They say how a perfect crystal gives at first, and nothing of when it yields or breaks. Our DFT code, VASP or ABINIT gives the forces and stresses, and our own scripts fit the constants to them. Outside our DFT code they also relax the atoms, and they correct VASP's stress for its cutoff."}, "notes": ["VASP strained the relaxed crystal, in rev-vdW-DF2."], "structure": {"cell": {"a": 3.056, "c": 13.663}, "sites": [["Ti", "4f", "1/3", "2/3", 0.5837], ["Al", "2c", "1/3", "2/3", 0.25], ["C", "2a", 0, 0, 0]], "relaxed_in": "rev-vdW-DF2", "starting_structure": "a calculated one from the Materials Project"}, "values": {"bulk_modulus_in_GPa": 141, "shear_modulus_in_GPa": 116, "Young's_modulus_in_GPa": 273}, "notes_on_the_results": {"notes": ["Elastic constants in GPa (atoms relaxed under strains of about 2%, x along a and y in the plane of a and b): C₁₁ = 308, C₁₂ = 63.2, C₁₃ = 63.3, C₃₃ = 277, C₄₄ = 112.", "A polycrystal, by Hill's mean: bulk modulus 141 GPa, shear modulus 116 GPa, Young's modulus 273 GPa, Poisson's ratio 0.18."]}, "run_times": {"this_calculation": ["The learned potential PET-OMat, finite-difference Hessian to precondition DFT's relaxation, 4 runs (8 atoms): 7 to 10 s each on 4 vCPUs (AMD EPYC), summing to 36 s.", "VASP, rev-vdW-DF2 relaxation in a fixed cell for the elastic constants, 4 runs (8 atoms, 2,420 k-points): from 4.4 min (2 steps) to 25 min (3 steps) on 16 vCPUs (Intel Xeon), summing to 56 min.", "Together these used 15 vCPU-hours."]}}